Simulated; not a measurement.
{"formula": "BaCu4TiO(PO4)4", "space_group": "P4/nmm", "property": "Bader charges", "method": {"name": "r²SCAN+U (U = 3 eV on Cu and 1.4 eV on Ti), with Bader's analysis of the density", "program": "our DFT code", "known_error": "In our tests on over 100 crystals, our DFT code's and VASP's mean charges of an element differed by 0.01 e in the median, and by about 0.3 e at most, in perchlorates, where our DFT code's match a calculation with all the electrons."}, "notes": ["Sites are numbered by element in the order of the structure's list, and are given only where an element's atoms differ by 0.05 e or more.", "A Bader charge is not an oxidation state: in a salt it's usually smaller, and in an alloy it also counts how the atoms share the space.", "Our own script averages the atoms' charges, and gives any maximum of the density on a bond between two like atoms of a non-metal or metalloid to those atoms.", "The remaining notes are on the crystal's structure and ground state.", "In our tests on ten oxides and oxychlorides of divalent Cu, the gap in r²SCAN with a U missed measured ones by 0.4 eV on average, and was from 1.0 too narrow to 0.4 too wide.", "r²SCAN+U can choose the wrong magnetic order, or give one to a crystal that really has none."], "caution": "The crystal's structure or ground state is in some doubt; see the notes after the results.", "values": {"mean_charges_e": {"Ba": 1.75, "Cu": 1.3, "Ti": 2.37, "P": 3.88, "O": -1.46}, "charges_of_unlike_sites_e": {"O1": -1.1, "O2": -1.45, "O3": -1.5, "O4": -1.49}, "mean_basin_volumes_Å3": {"Ba": 25.0, "Cu": 10.8, "Ti": 7.8, "P": 2.7, "O": 14.3}}, "structure": {"origin_choice": 2, "cell": {"a": 9.656, "c": 7.119}, "sites": [["Ba", "2a", 0.75, 0.25, 0], ["Cu", "8i", 0.25, 0.0201, 0.4021], ["Ti", "2c", 0.25, 0.25, 0.9832], ["P", "8j", 0.0438, 0.0438, 0.7401], ["O", "2c", 0.25, 0.25, 0.2234], ["O", "8j", 0.1067, 0.1067, 0.5561], ["O", "8j", 0.1116, 0.1116, 0.9107], ["O", "16k", 0.0776, 0.6115, 0.7427]], "relaxed_in": "r²SCAN+U (U = 3 eV on Cu and 1.4 eV on Ti)", "starting_structure": "a calculated one from the Open Quantum Materials Database"}, "ground_state": {"method": "r²SCAN+U", "program": "our DFT code", "energy_above_hull_meV_per_atom": 0, "magnetic_order": "antiferromagnetic"}, "notes_on_the_results": {"notes": ["The remaining notes are on the crystal's structure and ground state.", "In rougher runs, whose k-points may differ, another magnetic order lies only 2.8 meV per Cu above the one that is given, and has a gap in r²SCAN+U that is about 0.4 eV narrower."]}, "run_times": {"this_property": ["Our DFT code, r²SCAN+U single point with Bader charges (54 atoms, 72 k-points, spin-polarised): 5.8 min on 16 vCPUs (Intel Xeon)."]}}